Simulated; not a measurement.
{"formula": "LaInS2", "space_group": "P6_3/mmc", "property": "band gap under pressure", "method": {"name": "r²SCAN+rVV10, from cells of slightly less and more volume with the shape and atoms relaxed, at 0 K", "program": "dft", "known_error": "In our tests of r²SCAN on nine mostly stiff crystals without moments, the gap's dE/d ln V was on average 1.0 eV from the measured one and its dE/dP 7 meV per GPa, though a soft crystal's error per GPa can be many times that."}, "notes": ["The remaining notes are on the crystal's structure and ground state.", "The gap in r²SCAN+rVV10 is typically 20 to 30% too narrow, by our tests."], "values": {"gap_slope_with_pressure_meV_per_GPa": -47.2, "gap_slope_with_log_volume_eV": 2.05, "least_direct_gap_slope_with_log_volume_eV": 5.87, "hydrostatic_bulk_modulus_GPa": 43.4}, "structure": {"cell": {"a": 4.215, "c": 14.838}, "sites": [["La", "2a", 0, 0, 0], ["In", "2c", "1/3", "2/3", 0.25], ["S", "4f", "1/3", "2/3", 0.6051]], "relaxed_in": "r²SCAN+rVV10", "starting_structure": "a calculated one from the Alexandria database"}, "ground_state": {"method": "r²SCAN+rVV10", "program": "dft", "energy_above_hull_meV_per_atom": 150, "band_gap_eV": 1.55, "magnetic_order": "none"}, "notes_on_the_results": {"notes": ["With 2% less and more volume (steps of 0.02 in ln V), and the shape and atoms relaxed, the pressure changes by +0.90 and −0.83 GPa, which is a bulk modulus of 43.4 GPa. Each 1% of volume changes a by 0.32% and c by 0.36%.", "The r²SCAN+rVV10 gap changes by −43 meV when squeezed and by +39 meV when stretched, so dE/d ln V is 2.05 eV and dE/dP is −47.2 meV per GPa.", "The least direct gap changes by −122 meV when squeezed and by +113 meV when stretched, so its dE/d ln V is 5.87 eV and its dE/dP is −135.1 meV per GPa."]}, "run_times": {"this_property": ["r²SCAN+rVV10 relaxation in a fixed cell, 5 runs (8 atoms, 243 k-points): from 5 s (1 step) to 8 s (3 steps) on 16 vCPUs (AMD EPYC), summing to 32 s.", "r²SCAN+rVV10 single point with band energies, 3 runs (8 atoms, bands at 27 k-points): from 10 s (54 k-points) to 11 s (72 k-points) on 4 vCPUs (AMD EPYC), summing to 32 s.", "Together these used 11 vCPU-minutes."]}}